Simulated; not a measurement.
{"formula": "FeOTe", "space_group": "Cmmm", "property": "Bader charges", "method": {"name": "r²SCAN, with Bader's analysis of the density", "program": "our DFT code", "known_error": "In our tests on over 100 crystals, our DFT code's and VASP's mean charges of an element differed by 0.01 e in the median, and by about 0.3 e at most, in perchlorates, where our DFT code's match a calculation with all the electrons."}, "notes": ["A Bader charge is not an oxidation state: in a salt it's usually smaller, and in an alloy it also counts how the atoms share the space.", "Our own script averages the atoms' charges, and gives any maximum of the density on a bond between two like atoms of a non-metal or metalloid to those atoms.", "Electrons between the atoms, as in an electride, count as an atom's unless the density has a maximum there.", "The values leave out spin–orbit coupling.", "The remaining notes are on the crystal's structure and ground state.", "Without a U, r²SCAN can turn an insulating oxide or halide with moments into a metal.", "r²SCAN can give a metal moments that are too large, or that the real one lacks, and can choose the wrong order."], "caution": "The crystal's structure or ground state is in some doubt; see the notes after the results.", "structure": {"cell": {"a": 3.868, "b": 4.494, "c": 5.869}, "sites": [["Fe", "2a", 0, 0, 0], ["O", "2b", 0.5, 0, 0], ["Te", "2d", 0, 0, 0.5]], "relaxed_in": "r²SCAN", "starting_structure": "a calculated one from the Alexandria database"}, "values": {"mean_charges_e": {"Fe": 1.42, "O": -1.29, "Te": -0.14}, "mean_basin_volumes_Å3": {"Fe": 10.2, "O": 13.0, "Te": 27.8}}, "ground_state": {"method": "r²SCAN", "program": "our DFT code", "energy_above_hull_meV_per_atom": 214, "magnetic_order": "antiferromagnetic"}, "notes_on_the_results": {"notes": ["The remaining notes are on the crystal's structure and ground state.", "The crystal's relaxation began in space group Pmmn with 6 atoms in the primitive cell, and ended within 0.03 Å of the higher symmetry of space group Cmmm.", "Another structure of this formula, one from Alexandria in space group Amm2, lies 49 meV per atom below the crystal."]}, "run_times": {"this_property": ["Our DFT code, r²SCAN single point with Bader charges (12 atoms, 504 k-points, spin-polarised): 42 s on 16 vCPUs (AMD EPYC)."]}}